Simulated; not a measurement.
{"formula": "Hf2Co12B7", "space_group": "P-6", "property": "electric field gradients and quadrupole couplings", "method": {"name": "r²SCAN", "program": "dft", "known_error": "In our tests on 74 crystals, none a known magnet or with a U, 83 quadrupole couplings lay typically 10% from the measured ones, but small ones can be far off, and in four salts with nearly degenerate d orbitals Fe's Mössbauer splittings were mostly 1.6 to 3 times too large."}, "notes": ["The gradients are for atoms at rest. Vzz is the tensor's principal value of largest size. A coupling is the size of eQVzz/h, for the isotope's tabulated quadrupole moment Q (Stone, IAEA, INDC(NDS)-0833, 2021). A site's number counts its element's sites in the structure's order.", "Spin–orbit coupling is left out, which can move the gradients at and beside Hf. In our tests it moved some heavy elements' by next to nothing, and Bi's in Bi₂Se₃ by over half.", "The remaining notes are on the crystal's structure and ground state.", "r²SCAN puts the magnetic metals Cr, Fe and Co too low in energy beside many of their compounds, so one that has been made can seem unstable, most of all where that element is among its competing phases.", "r²SCAN can give a metal moments that are too large, or that the real one lacks, and can choose the wrong order."], "caution": "The crystal's structure or ground state is in some doubt; see the notes after the results.", "structure": {"cell": {"a": 8.246, "c": 3.336}, "sites": [["Hf", "1a", 0, 0, 0], ["Hf", "1d", "1/3", "2/3", 0.5], ["Co", "3j", 0.0935, 0.3915, 0], ["Co", "3j", 0.3911, 0.2182, 0], ["Co", "3k", 0.0574, 0.7711, 0.5], ["Co", "3k", 0.5458, 0.1183, 0.5], ["B", "1e", "2/3", "1/3", 0], ["B", "3j", 0.0816, 0.6316, 0], ["B", "3k", 0.2674, 0.0504, 0.5]], "relaxed_in": "r²SCAN", "starting_structure": "a calculated one from the Alexandria database"}, "values": {"sites": {"Hf1": {"Vzz_1e21_V_per_m2": 2.96, "asymmetry": 0.04, "isotope": "177Hf", "quadrupole_coupling_size_MHz": 241, "highest_NQR_line_MHz": 51.7}, "Hf2": {"Vzz_1e21_V_per_m2": -7.19, "asymmetry": 0.01, "isotope": "177Hf", "quadrupole_coupling_size_MHz": 586, "highest_NQR_line_MHz": 126}, "Co1": {"Vzz_1e21_V_per_m2": -1.98, "asymmetry": 0.46, "isotope": "59Co", "quadrupole_coupling_size_MHz": 20.1, "highest_NQR_line_MHz": 4.21}, "Co2": {"Vzz_1e21_V_per_m2": 2.24, "asymmetry": 0.05, "isotope": "59Co", "quadrupole_coupling_size_MHz": 22.7, "highest_NQR_line_MHz": 4.87}, "Co3": {"Vzz_1e21_V_per_m2": 2.9, "asymmetry": 0.56, "isotope": "59Co", "quadrupole_coupling_size_MHz": 29.4, "highest_NQR_line_MHz": 6.1}, "Co4": {"Vzz_1e21_V_per_m2": 6.78, "asymmetry": 0.38, "isotope": "59Co", "quadrupole_coupling_size_MHz": 68.8, "highest_NQR_line_MHz": 14.5}, "B1": {"Vzz_1e21_V_per_m2": 0.5, "asymmetry": 0.0, "Vzz_axis": "along c", "isotope": "11B", "quadrupole_coupling_size_MHz": 0.489, "highest_NQR_line_MHz": 0.245}, "B2": {"Vzz_1e21_V_per_m2": 0.42, "asymmetry": 0.62, "Vzz_axis": "along c", "isotope": "11B", "quadrupole_coupling_size_MHz": 0.417, "highest_NQR_line_MHz": 0.221}, "B3": {"Vzz_1e21_V_per_m2": 0.24, "asymmetry": 0.26, "Vzz_axis": "at right angles to c", "isotope": "11B", "quadrupole_coupling_size_MHz": 0.233, "highest_NQR_line_MHz": 0.118}}}, "ground_state": {"method": "r²SCAN", "program": "dft", "energy_above_hull_meV_per_atom": 84, "magnetic_order": "antiferromagnetic", "kind_of_order_is_decided_in_this_method": false}, "notes_on_the_results": {"notes": ["By Löwdin's projections, B1's p orbital along the axis of Vzz holds 0.94 electrons, and the two across it 0.93 each on average; B2's p orbital along the axis of Vzz holds 0.92 electrons, and the two across it 0.95 each on average; B3's p orbital along the axis of Vzz holds 0.94 electrons, and the two across it 0.97 each on average. These counts move charge from anions to cations, so they compare only between sites with like neighbours, and to about 0.03 electron. In our tests an imbalance of under 0.2 electron followed the gradient poorly.", "At Hf1, Hf2, Co1, Co2, Co3 and Co4, a coarser mesh of k-points may change the gradient by up to a quarter, or by 0.04 × 10²¹ V/m² where it is small.", "The gradients are those of the magnetic state, whose order, uneven filling of the orbitals or slight distortion can give a site a gradient or an asymmetry that the structure's symmetry forbids. Where it makes a site's atoms differ, the largest is given. Vzz runs from +2.05 to +2.24 at Co2 and from +2.75 to +2.90 at Co3. An NQR line leaves out the hyperfine field of that order, which would split it.", "The remaining notes are on the crystal's structure and ground state.", "The magnetic order is undecided, since the lowest states are too close to rank with confidence."]}, "run_times": {"this_property": ["r²SCAN single point with electric field gradients, 2 runs (42 atoms, spin-polarised): 19 min (140 k-points) and 36 min (260 k-points) on 16 vCPUs (Intel Xeon).", "r²SCAN single point (42 atoms, 270 k-points, spin-polarised): 48 min on 16 vCPUs (Intel Xeon).", "Together these used 27 vCPU-hours."]}}